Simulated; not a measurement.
{"formula": "GeSi2As3", "space_group": "C2/m", "property": "refractive index and optical absorption", "method": {"name": "r²SCAN+rVV10 by independent particles, moved to HSE06's gap, without excitons, local fields, phonons or spin–orbit coupling", "program": "dft", "known_error": "In our tests on 54 crystals with direct gaps over 1.2 eV, it missed the refractive index measured below the gap by 3% on average, while Abbe numbers were about a quarter too high, and absorption near the edge was often only half the measured."}, "notes": ["Local fields would lower the index and the absorption most for light polarised perpendicular to its layers. In our tests on four layered semiconductors, that index less the one within the layers was 0.2 to 0.6 too high, so a large birefringence may be half the real one, and a small one many times too small or of the wrong sign.", "The onsets share the error of HSE06's gap. In our tests on 150 semiconductors to which it gave 1 to 4 eV, HSE06 missed the measured gap by 0.3 eV on average, and was up to about 1 eV too narrow in ionic ones.", "Coordinates of k are in the reciprocal axes of the conventional cell."], "caution": "Some of these results are doubtful; see the notes after them.", "structure": {"cell": {"a": 16.197, "b": 3.702, "c": 9.669, "beta": 106.38}, "sites": [["Ge", "4i", 0.1322, 0, 0.416], ["Si", "4i", 0.2384, 0, 0.2878], ["Si", "4i", 0.4344, 0, 0.9093], ["As", "4i", 0.1492, 0, 0.0469], ["As", "4i", 0.1652, 0, 0.6791], ["As", "4i", 0.4656, 0, 0.6804]], "relaxed_in": "r²SCAN+rVV10", "starting_structure": "a calculated one from the Open Quantum Materials Database"}, "values": {"refractive_index_at_long_wavelengths": 3.27, "electronic_permittivity": 10.7, "refractive_index_at_589_nm": 3.86, "refractive_index_at_589_nm_by_polarisation": {"along b": 3.79, "at 3° from a": 3.89, "nearly perpendicular to the ab plane": 3.9}, "birefringence_at_long_wavelengths": 0.157, "birefringence_at_589_nm": 0.109, "abbe_number": null, "onset_of_direct_absorption_at_1_per_μm_eV": 1.91, "onset_above_band_gap_eV": 0.58, "onset_of_direct_absorption_at_10_per_μm_eV": 2.49, "direct_absorption_at_589_nm_per_μm": 3.5, "efficiency_of_an_ideal_solar_cell_0.5_μm_thick_by_direct_absorption_percent": 18.8}, "ground_state": {"method": "r²SCAN+rVV10", "program": "dft", "energy_above_hull_meV_per_atom": 7, "magnetic_order": "none"}, "notes_on_the_results": {"notes": ["Every transition is moved up by 0.34 eV, which makes the least direct gap 1.43 eV, as in HSE06. The band gap in HSE06 is 1.33 eV, and without phonons nothing is absorbed between the two.", "The transition across r²SCAN+rVV10's least direct gap, at the zone-boundary point k = (1, 0, −0.5), is weak: its Kane energy 2|p|²/m is 0.37 eV, as a mean over polarisations. The first transition at that point whose mean Kane energy is 1 eV or more lies 0.50 eV higher.", "Direct absorption that is under 1 per μm, but can still matter in a thick piece, begins at the least direct gap of 1.43 eV.", "Some polarisation reaches 1 per μm at 1.79 eV, and at 2.09 eV all of them do, a spread of 0.30 eV. The first polarisation lies at 19° from a and the last perpendicular to the ab plane, 73° apart.", "Up to 8 eV, the mean ε₂, smoothed by 0.1 eV, has a peak of 26 at 4.6 eV.", "Light of 589 nm lies above the direct gap, so the index there is the real part of a complex one, which we haven't tested and which can change fast with the wavelength. The mean index rises by 0.2464 from 656 to 486 nm, for an Abbe number of 11.6, which doesn't count, since the crystal absorbs at or near those wavelengths.", "Sunlight (AM1.5G) offers 35.2 mA/cm² above the band gap of 1.33 eV, of which a film 500 nm thick on a mirror, with no reflection at its front, absorbs 20.0 by direct transitions. With only the radiative loss of a perfect absorber with that gap, a film's efficiency would be 18.8%.", "The remaining notes are on the crystal's structure and ground state.", "The crystal lies 7 meV per atom above another structure of this formula, one from OQMD in space group C2/m too but with its atoms arranged differently.", "At its size, the gap in r²SCAN+rVV10 is typically 20 to 40% too narrow, by our tests, and can be under half the real one."]}, "run_times": {"this_property": ["HSE06 single point with band energies (12 atoms, 60 k-points, bands at 6 k-points): 29 s on 16 vCPUs (AMD EPYC).", "r²SCAN+rVV10 single point with independent-particle optics (12 atoms, 60 k-points, 119 bands, k·p interpolation between the k-points): 47 s on 4 vCPUs (AMD EPYC).", "r²SCAN+rVV10 single point with independent-particle optics (12 atoms, 60 k-points, 1 k-point for the optics, 18 empty bands): 28 s on 4 vCPUs (AMD EPYC).", "Together these used 13 vCPU-minutes."]}}